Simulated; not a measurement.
{"formula": "Ca3MgO", "space_group": "Pm-3m", "property": "electric field gradients and quadrupole couplings", "method": {"name": "r²SCAN", "program": "dft", "known_error": "In our tests on 74 crystals, 83 quadrupole couplings of various elements lay typically 10% from the measured ones, and within 25% four times in five, though small ones can be far off."}, "notes": ["The gradients are for atoms at rest. Vzz is the tensor's principal value of largest size. A coupling is the size of eQVzz/h, for the isotope's tabulated quadrupole moment Q (Stone, IAEA, INDC(NDS)-0833, 2021)."], "structure": {"cell": {"a": 4.959}, "sites": [["Ca", "3c", 0, 0.5, 0.5], ["Mg", "1a", 0, 0, 0], ["O", "1b", 0.5, 0.5, 0.5]], "relaxed_in": "r²SCAN", "starting_structure": "a calculated one from the Alexandria database"}, "values": {"sites": {"Ca": {"Vzz_1e21_V_per_m2": -2.68, "asymmetry": 0.0, "Vzz_axis": "along ⟨100⟩ (towards a neighbouring O)", "isotope": "43Ca", "quadrupole_coupling_size_MHz": 2.65, "highest_NQR_line_MHz": 0.568}, "Mg": {"Vzz_1e21_V_per_m2": 0.0}, "O": {"Vzz_1e21_V_per_m2": 0.0}}}, "ground_state": {"method": "r²SCAN", "program": "dft", "energy_above_hull_meV_per_atom": 84, "magnetic_order": "none"}, "notes_on_the_results": {"notes": ["Among the atoms of Ca, Vzz lies along 3 different directions."]}, "run_times": {"this_property": ["r²SCAN single point with electric field gradients, 2 runs (5 atoms): 7 s (1,458 k-points) and 11 s (3,456 k-points) on 4 vCPUs (AMD EPYC)."]}}